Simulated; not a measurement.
{"formula": "Cu2HgSnS4", "space_group": "I-42m", "property": "core-level binding energy in X-ray photoemission", "of": {"line": "Sn 3d5/2"}, "method": {"name": "HSE06 without the valence electrons' spin–orbit coupling, with a core electron taken out of one atom in a supercell of 64 atoms, and the valence electrons relaxed (ΔSCF)", "program": "dft", "known_error": "In our tests without moments, this calculation in HSE06 put 15 measured lines of elements past Ti too low by 0.4 to 2.8 eV, so only differences between one element's crystals should be set against measurements."}, "notes": ["Counted from the valence band's top, an energy tells as much of that top as of the atom's charge, and a spectrum that is counted from the Fermi level would lie higher.", "The energies are the calculation's own, with no measured line to set their scale. In the supercell, the DFT code's search for a lower state of the electrons was off. Satellites, vibrations and surfaces are left out.", "The remaining notes are on the crystal's structure and ground state.", "r²SCAN puts Cu's and Ag's filled d levels too high, so such a compound's gap is typically 0.6 to 1.1 eV too narrow, and can close."], "caution": "Some of these results are doubtful; see the notes after them.", "structure": {"cell": {"a": 5.587, "c": 10.931}, "sites": [["Cu", "4d", 0, 0.5, 0.25], ["Hg", "2a", 0, 0, 0], ["Sn", "2b", 0, 0, 0.5], ["S", "8i", 0.2399, 0.2399, 0.3588]], "relaxed_in": "r²SCAN", "starting_structure": "a calculated one from the Materials Project"}, "values": {"binding_energy_from_the_valence_band_top_eV": null, "counted_from": "the valence band's top"}, "ground_state": {"method": "r²SCAN", "program": "dft", "energy_above_hull_meV_per_atom": 6, "magnetic_order": "none"}, "notes_on_the_results": {"notes": ["The hole leaves the supercell charged, and the permittivity with which that is corrected for couldn't be calculated. So the energies are too low, by up to about 1.5 eV in a supercell of the usual size, and aren't counted as this crystal's values. The range over the sites needs no such correction.", "These are the figures that aren't counted. Sn 483.18 eV.", "In HSE06 it has a gap of 0.7 eV on this calculation's k-points, where its ground state's own bands leave none. The zero is that of those few points."]}, "run_times": {"this_property": ["HSE06 single point (8 atoms, 128 k-points): 50 s on 16 vCPUs (AMD EPYC).", "HSE06 ΔSCF core-level binding energy from a ground state and a spin-polarised core-hole run (64 atoms, 9 k-points): 25 min on 32 vCPUs (AMD EPYC).", "r²SCAN single point, 2 runs (8 atoms): 3 s (72 k-points) and 5 s (128 k-points) on 4 vCPUs (AMD EPYC).", "r²SCAN ΔSCF core-level binding energy from a ground state and a spin-polarised core-hole run (64 atoms, 16 k-points): 1.9 min on 16 vCPUs (AMD EPYC).", "Together these used 14 vCPU-hours."]}}